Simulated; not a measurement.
{"formula": "RhAs", "space_group": "Pnma", "property": "electron–phonon coupling and superconductivity", "method": {"name": "Harmonic phonons and their coupling to the electrons by linear response in r²SCAN, without spin–orbit coupling, and then the isotropic Eliashberg equations, with an assumed μ* of 0.13, the conventional value (arXiv:cond-mat/9604124), which we take at the phonons' root mean square energy", "program": "dft", "known_error": "In our tests on 39 superconductors it gave 0.3 to 5.5 times the measured transition temperature, and typically 1.3 times, on 20 its λ was typically 1.5 times the value inferred from experiment, and a few metals that hardly superconduct, or don't, got transitions of up to 12 K."}, "notes": ["The mesh of phonons stands for a supercell 11 Å wide. The electrons' smearing of 0.4 eV, with which the phonons were calculated, can hide a weak charge-density wave. For the sums over the Fermi surface, the phonons and their coupling were interpolated onto a much denser mesh.", "With an eighth of the points on the mesh for the Fermi surface, λ comes out within 1%, and the transition within 0.1 K. The full mesh's density of states is within 3% of the converged one. The phonons' own mesh wasn't refined. At q = (0, 0, 0.5), q = (0, 0.5, 0.5), q = (0.5, 0, 0) and q = (0.5, 0.5, 0) in the reciprocal axes of the cell that is given, where a distortion would double the primitive cell, the phonons are merely interpolated, so an instability there could be missed.", "Our own script gets the gap at 0 K, which is Δ and not 2Δ, from the isotropic transition by Mitrović's fit, the coherence length from that gap, and the penetration depth from λ and the plasma energy, as means over directions for a crystal without defects."], "caution": "Some of these results are doubtful; see the notes after them.", "structure": {"cell": {"a": 5.674, "b": 3.614, "c": 6.091}, "sites": [["Rh", "4c", -0.0009, 0.25, 0.1953], ["As", "4c", 0.1968, 0.25, 0.5861]], "relaxed_in": "r²SCAN", "starting_structure": "a measured one from the Crystallography Open Database"}, "values": {"electron_phonon_coupling_lambda": 0.44, "lambda_by_the_element_that_moves": {"Rh": 0.28, "As": 0.15}, "three_lowest_branches_share_of_lambda_percent": 20, "most_strongly_coupled_share_of_the_zone_that_gives_half_of_lambda_percent": 38, "superconducting_temperature_K": 0.54, "superconducting_temperature_at_other_mu_star_K": {"0.10": 1.1, "0.16": 0.22}, "superconducting_temperature_anisotropic_K": 0.68, "superconducting_temperature_by_mcmillans_formula_K": 0.61, "superconducting_temperature_by_allen_and_dynes_formula_K": 0.62, "superconducting_gap_meV": 0.083, "london_penetration_depth_nm": 75, "coherence_length_nm": 660, "sommerfeld_coefficient_with_phonon_enhancement_mJ_per_K2_per_mol_of_formula_units": 2.9, "states_of_both_spins_at_fermi_level_per_eV_per_atom": 0.42, "plasma_energy_eV": 3.2, "root_mean_square_fermi_speed_1e6_m_per_s": 0.38, "coupling_weighted_logarithmic_mean_phonon_energy_meV": 15, "coupling_weighted_root_mean_square_phonon_energy_meV": 17, "lambda_times_mean_square_phonon_energy_meV2": 130, "phonon_energy_below_which_half_of_lambda_lies_meV": 15, "highest_phonon_energy_meV": 33}, "measured": ["Measured: superconducting temperature 0.58 K (B31)."], "ground_state": {"method": "r²SCAN", "program": "dft", "energy_above_hull_meV_per_atom": 23, "magnetic_order": "none"}, "notes_on_the_results": {"notes": ["The anisotropic transition temperature is from equations that let the gap vary over the Fermi surface, and follow the density of states away from the Fermi level. At a quarter of that temperature, the middle 90% of the states at the Fermi level have gaps of 0.067 to 0.137 meV, a spread of 74% of their mean. With a transition under 1 K, that spread is unsure, and isn't among the values."]}, "run_times": {"this_property": ["r²SCAN single point (8 atoms, 72 k-points): 10 s on 4 vCPUs (Intel Xeon Platinum 8375C).", "r²SCAN single point (8 atoms, 672 k-points): 4 s on 16 vCPUs (AMD EPYC).", "r²SCAN relaxation (8 atoms, 320 k-points, 4 steps): 11 s on 4 vCPUs (AMD EPYC 9R45).", "r²SCAN DFPT electron–phonon coupling with its ground state, Boltzmann resistivity and Eliashberg equations (8 atoms, 216 k-points, 8-point q-mesh, 4,096-point fine k- and q-mesh): 32 min on 60 vCPUs (Intel Xeon).", "Together these used 32 vCPU-hours."]}}